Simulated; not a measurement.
{"formula": "Ba4In2Se2S5", "space_group": "P4/mbm", "property": "refractive index and optical absorption", "method": {"name": "r²SCAN+rVV10 by independent particles, moved to HSE06's gap, without excitons, local fields, phonons or spin–orbit coupling", "program": "dft", "known_error": "In our tests on 54 crystals with direct gaps over 1.2 eV, it missed the refractive index measured below the gap by 3% on average, while Abbe numbers were about a quarter too high, and absorption near the edge was often only half the measured."}, "notes": ["The onsets share the error of HSE06's gap. In our tests on 150 semiconductors to which it gave 1 to 4 eV, HSE06 missed the measured gap by 0.3 eV on average, and was up to about 1 eV too narrow in ionic ones.", "The remaining notes are on the crystal's structure and ground state.", "The gap in r²SCAN+rVV10 is typically 20 to 30% too narrow, by our tests."], "values": {"refractive_index_at_long_wavelengths": 2.33, "electronic_permittivity": 5.43, "refractive_index_at_589_nm": 2.45, "refractive_index_at_589_nm_by_polarisation": {"across c": 2.42, "along c": 2.52}, "birefringence_at_long_wavelengths": 0.084, "birefringence_at_589_nm": 0.104, "abbe_number": 14, "onset_of_direct_absorption_at_1_per_μm_eV": 3.24, "onset_above_band_gap_eV": 0.1, "onset_of_direct_absorption_at_10_per_μm_eV": 3.84, "direct_absorption_at_589_nm_per_μm": 0, "efficiency_of_an_ideal_solar_cell_0.5_μm_thick_by_direct_absorption_percent": 2.5}, "structure": {"cell": {"a": 8.26, "c": 10.847}, "sites": [["Ba", "4e", 0, 0, 0.2905], ["Ba", "4g", 0.1566, 0.6566, 0], ["In", "4f", 0, 0.5, 0.3464], ["Se", "4h", 0.1738, 0.6738, 0.5], ["S", "2a", 0, 0, 0], ["S", "8k", 0.3416, 0.8416, 0.2006]], "relaxed_in": "r²SCAN+rVV10", "starting_structure": "a guess, made by putting other elements into another crystal's structure, and relaxing or resizing it with learned potentials"}, "ground_state": {"method": "r²SCAN+rVV10", "program": "dft", "energy_above_hull_meV_per_atom": 0, "magnetic_order": "none"}, "notes_on_the_results": {"notes": ["Every transition is moved up by 0.50 eV, which makes the least direct gap 3.14 eV, as in HSE06. That is also its band gap, to within 0.02 eV.", "The transition across r²SCAN+rVV10's least direct gap, at Γ, is allowed: its Kane energy 2|p|²/m is 1.79 eV, as a mean over polarisations (2.7 across c and 0.00 along c). That is summed over the 2 transitions within about 0.03 eV of the lowest.", "Some polarisation reaches 1 per μm at 3.18 eV, and at 3.39 eV all of them do, a spread of 0.21 eV. By axis, it is first reached at 3.18 eV across c and 3.39 eV along c.", "Up to 10 eV, the mean ε₂, smoothed by 0.1 eV, has a peak of 9.5 at 6.7 eV.", "Sunlight (AM1.5G) offers 1.2 mA/cm² above the band gap of 3.13 eV, of which a film 500 nm thick on a mirror, with no reflection at its front, absorbs 1.0. With only the radiative loss of a perfect absorber with that gap, a film's efficiency would be 2.5%."]}, "run_times": {"this_property": ["HSE06 single point with band energies (26 atoms, 3×3×3 k-mesh, bands at 6 k-points): 24 s on 32 vCPUs (AMD EPYC).", "r²SCAN+rVV10 single point with independent-particle optics (26 atoms, 36 k-points, 18-point k-mesh for the optics, 299 bands, k·p interpolation between the k-points): 2.5 min on 4 vCPUs (AMD EPYC).", "r²SCAN+rVV10 single point with independent-particle optics (26 atoms, 36 k-points, 1 k-point for the optics, 96 empty bands): 26 s on 16 vCPUs (AMD EPYC).", "Together these used 30 vCPU-minutes."]}}